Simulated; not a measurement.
{"formula": "HfRuPtZn", "space_group": "F-43m", "property": "phonon-limited electrical resistivity", "method": {"name": "Harmonic phonons and their coupling to the electrons by linear response in r²SCAN, without spin–orbit coupling, and then the Boltzmann equation, whose result our own script scales to the converged plasma energy", "program": "dft", "known_error": "In our tests it gave 0.35 to 1.6 times the measured resistivities of 37 compounds, and typically 0.85 times."}, "notes": ["The mesh of phonons stands for a supercell 13 Å wide. The electrons' smearing of 0.4 eV, with which the phonons were calculated, can hide a weak charge-density wave. For the sums over the Fermi surface, the phonons and their coupling were interpolated onto a much denser mesh.", "The wire is a square one along an edge of the cubic cell, whose walls scatter every electron diffusely. Wires in other directions may differ: in our two tests on cubic metals, they gave up to 7% more in NiAl, and about twice as much in ReO₃.", "Spin–orbit coupling is left out, which may matter with Pt.", "In our tests on 20 superconductors, λ in r²SCAN was typically 1.5 times the value inferred from experiment."], "caution": "Some of these results are doubtful; see the notes after them.", "values": {"resistivity_300K_microohm_cm": 9.5, "resistivity_rise_300K_percent_per_K": 0.36, "resistivity_77K_microohm_cm": 1.7, "resistivity_of_8nm_wire_along_best_of_three_axes_300K_microohm_cm": 85, "current_weighted_mean_free_path_300K_nm": 59, "drude_lifetime_300K_fs": 79, "electronic_thermal_conductivity_by_wiedemann_franz_300K_W_per_m_K": 77, "plasma_energy_eV": 2.5, "root_mean_square_fermi_speed_1e6_m_per_s": 0.69, "states_of_both_spins_at_fermi_level_per_eV_per_atom": 0.08, "electron_phonon_coupling_lambda": 0.05, "transport_electron_phonon_coupling": 0.05, "phonon_energy_below_which_half_of_the_transport_coupling_lies_meV": 15, "phonon_energy_below_which_half_of_the_resistivity_at_77K_lies_meV": 12}, "structure": {"cell": {"a": 6.282}, "sites": [["Hf", "4a", 0, 0, 0], ["Ru", "4c", 0.25, 0.25, 0.25], ["Pt", "4d", 0.75, 0.75, 0.75], ["Zn", "4b", 0.5, 0.5, 0.5]], "relaxed_in": "r²SCAN", "starting_structure": "a calculated one from the Open Quantum Materials Database"}, "ground_state": {"method": "r²SCAN", "program": "dft", "energy_above_hull_meV_per_atom": 0, "magnetic_order": "none"}, "notes_on_the_results": {"notes": ["In μΩ cm, the resistivity is 1207 times the transport coupling, λ_tr, over the square of the plasma energy in eV, times 0.97 for how fully 300 K excites the phonons, and times 0.97 for the rest: the current favours the states that scatter least, and the bands change within kT of the Fermi level. The rise with temperature and the value at 77 K are by Ziman's formula, which at 77 K lay 10 to 80% above the full Boltzmann equation in our tests.", "The mean free path isn't scaled to the converged plasma energy, and its convergence with the mesh for the Fermi surface wasn't checked. With an eighth of the points on the mesh for the Fermi surface, the resistivity comes out 5% higher, and the wire's differs by 1%. The full mesh's density of states is within 3% of the converged one. The phonons' own mesh wasn't refined. The phonons were calculated directly at none of the wavevectors that would double the primitive cell, so an instability there could be missed."]}, "run_times": {"this_property": ["r²SCAN single point (4 atoms, 5×5×5 k-mesh): 4 s on 4 vCPUs (Intel Xeon).", "r²SCAN relaxation, 2 runs (4 atoms): 10 s (9×9×9 k-mesh, 3 steps) and 15 s (15×15×15 k-mesh, 2 steps) on 4 vCPUs (Intel Xeon).", "r²SCAN DFPT electron–phonon coupling with its ground state, Boltzmann resistivity and Eliashberg equations (4 atoms, 9×9×9 k-mesh, 3×3×3 q-mesh, 22×22×22 fine k- and q-mesh): 9.2 min on 16 vCPUs (Intel Xeon).", "Together these used 2.5 vCPU-hours."]}}